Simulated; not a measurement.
{"what": "The passage of one Fe atom through monolayer 1H-MoTe₂ with one Te vacancy in the upper face.", "series": ["Metals through monolayer 1H-MoTe₂ with one Te vacancy in the upper face (the metal changes)", "Fe through openings in monolayer 1H-MoTe₂ (the opening changes)", "Fe through sheets with one chalcogen vacancy in the upper face (the sheet changes)"], "method": "Plane-wave PAW DFT in our DFT code, with a smooth cutoff about 510 eV, Gaussian smearing of 0.01 eV, a dipole correction and a search for lower electronic states at each minimum and top. Structures, and every value that names no other method, are from r²SCAN+rVV10 on Γ alone, at its own lattice constant. The values of HSE06+rVV10, rev-vdW-DF2, RPBE are single points at those structures, and not their own minima or saddles. HSE06's rVV10 has our DFT code's own fitted damping. RPBE has no dispersion. Each value under energies includes the change that r²SCAN+rVV10 gave on a Γ-centred 3×3 k-mesh. The periodic cell is neutral, with one guest, and the sheet free-standing, with no substrate, metal film or field. Energies are static, with no zero-point or thermal terms, and with collinear spin and no spin–orbit coupling.", "search": "The learned potential PET-MAD-S 1.6 proposed the structures: it dropped the atom on up to ten spots of each face (or of one, where they're alike) and put it at 16 random places in the sheet, all within 2.6 Å of the defect's middle, and relaxed 13 ways through, of which 1 had its minima relaxed in DFT. The minima and tops given here were then relaxed in r²SCAN+rVV10, with every atom free and the cell fixed, the tops by a climbing elastic band. The atom was also dropped into the widest channel in r²SCAN+rVV10 itself. The path is the lowest over all those hops, which may be joined through copies by symmetry. Hops that looked far lower than the highest weren't climbed. No path was tried on which the atom stays behind in place of one of the sheet's, so a lower route may exist.", "lab_check": "The barriers are unchecked, as we found no measured one for a metal's passage through a known opening. Against related measurements, mostly on supported sheets or bulk crystals, r²SCAN+rVV10 missed two of our marks. Taking a top under the free atom's energy plus 0.3 eV as passable, it gave 4 of 5 reported outcomes (3 of them inferred with DFT's help), but not the only one that was blocked, Au at bilayer silica. For K on graphene it gave a binding 46% (0.46 eV) stronger, and a height just over 7% lower, than those on graphite, against marks of 25% and 7%. It met our marks on 6 bond lengths in graphene's holes (1.2% off on average; 4 are EXAFS fits of N-doped carbon powders) and on adatoms' sites and magnetism (5 of 6 right, but not Co's site).", "known_errors": "The search can miss a lower path or minimum. A second one, with other random starts and twice the effort, moved 5 of 58 random cases' barriers by over 0.1 eV: one down by 0.4 eV (53%), and four up by 8 to 14%. Another learned potential led DFT to a barrier over 0.1 eV lower in 2 of 27 (by 4 to 5%), and to such a deeper minimum in 1 of 28 (by 7% of its binding). Cells about twice as large moved 10 barriers by 0.05 eV on average (1.5% of their mean, but 45% of the smallest), and their binding energies by up to 7%, though the cases that depend most on the k-mesh weren't among them. In 4 cases VASP, on the same structures, differed by up to 0.02 eV in the barrier (at most 8%) and up to 0.13 eV in the binding energy (29% of that one).", "definitions": "A minimum counts if the guest has pulled none of the sheet's atoms from its place and lies within 3.4 Å of the defect's axis, or else only where no other was found. A landing is the lowest such one that an atom dropped from that side relaxed into, which can lie within the sheet, or at which the proposed paths stopped at over 2.3 Å from the middle on that side, if the way from there has the same top. A barrier is the path's top over that landing, so it leaves out the energy to get away again afterwards. The binding energy is the free atom's and the empty sheet's, less that of the deepest minimum that counts, which needn't lie on the path. A height is over the sheet's middle plane, as that lies about the atom. The solid metal is bcc Fe.", "empty_sheet": {"cell": "Mo21Te41", "unstrained_lattice_constant_A": 3.54, "faces_are_alike": false, "widest_straight_channel_radius_to_the_nuclei_A": 1.93, "cell_moment_muB": {"r²SCAN+rVV10": 0.0, "HSE06+rVV10": 0.0, "rev-vdW-DF2": 0.0, "RPBE": 0.0}, "highest_filled_and_lowest_empty_level_from_the_upper_vacuum_eV": {"r²SCAN+rVV10": [-5.1, -4.12], "HSE06+rVV10": [-5.35, -3.97]}, "about": "This is the lowest form that was found from starts near the plain cut. One whose atoms have hopped to other sites could be lower.", "largest_move_as_the_opening_relaxed_A": 0.22}, "free_atom_moment_muB": {"r²SCAN+rVV10": 4.0, "HSE06+rVV10": 4.0, "rev-vdW-DF2": 4.0, "RPBE": 4.0}, "outcome": "In r²SCAN+rVV10 the cell's moment is 4 μB at the upper landing and 2 at the top, so the barrier assumes that the spin changes freely on the way.", "energies": {"barrier_from_above_eV": {"r²SCAN+rVV10": 2.89, "HSE06+rVV10": 2.85, "rev-vdW-DF2": 2.81, "RPBE": 2.74}, "barrier_from_below_eV": {"r²SCAN+rVV10": 0.13, "HSE06+rVV10": 0.18, "rev-vdW-DF2": 0.01, "RPBE": 0.05}, "binding_energy_eV": {"r²SCAN+rVV10": 4.31, "HSE06+rVV10": 3.91, "rev-vdW-DF2": 4.22, "RPBE": 3.5}, "top_over_the_free_atom_eV": {"r²SCAN+rVV10": -1.43, "HSE06+rVV10": -1.06, "rev-vdW-DF2": -1.41, "RPBE": -0.76}, "deepest_minimum_over_the_solid_metal_eV": {"r²SCAN+rVV10": 0.57}, "top_over_the_solid_metal_eV": {"r²SCAN+rVV10": 3.46}, "deepest_minimum_over_an_adatom_on_the_perfect_sheet_eV": {"r²SCAN+rVV10": -2.77, "HSE06+rVV10": -2.78, "rev-vdW-DF2": -2.73, "RPBE": -2.52}, "top_over_an_adatom_on_the_perfect_sheet_eV": {"r²SCAN+rVV10": 0.11, "HSE06+rVV10": 0.06, "rev-vdW-DF2": 0.08, "RPBE": 0.22}}, "agreement": {"barrier_from_above": "The 4 functionals span 0.15 eV (5% of r²SCAN+rVV10's value), and agree on the sign.", "binding_energy": "The 4 functionals span 0.81 eV (19% of r²SCAN+rVV10's value), and agree on the sign.", "top_over_the_free_atom": "The 4 functionals span 0.67 eV (47% of r²SCAN+rVV10's value), and agree on the sign."}, "rates": {"about": "log₁₀ of the passages a second of an atom at the upper landing, by Arrhenius's law with an assumed, and not calculated, attempt frequency of 10¹³ per second. It leaves out getting away on the far side, and the atom's leaving by easier ways.", "at_100_C": {"r²SCAN+rVV10": -26.0, "HSE06+rVV10": -25.5, "rev-vdW-DF2": -25.0, "RPBE": -24.0, "spread_in_decades": 2.0}, "at_400_C": {"r²SCAN+rVV10": -8.6, "HSE06+rVV10": -8.3, "rev-vdW-DF2": -8.0, "RPBE": -7.5, "spread_in_decades": 1.1}}, "landing_from_above": {"height_A": 1.39, "nearest_neighbours_A": {"Mo": [2.52, 2.52, 2.57]}, "guest_hirshfeld_moment_muB": 3.29, "guest_bader_charge_e": 0.25, "largest_move_of_a_sheet_atom_A": 0.28, "cell_moment_muB": {"r²SCAN+rVV10": 4.0, "HSE06+rVV10": 4.0, "rev-vdW-DF2": 4.0, "RPBE": 4.0}, "highest_filled_and_lowest_empty_level_from_the_upper_vacuum_eV": {"r²SCAN+rVV10": [-4.64, -4.18], "HSE06+rVV10": [-5.04, -4.05]}}, "landing_from_below": {"height_A": -2.75, "nearest_neighbours_A": {"Te": [2.43, 2.43, 2.45]}, "guest_hirshfeld_moment_muB": 2.83, "guest_bader_charge_e": 0.52, "largest_move_of_a_sheet_atom_A": 0.23, "cell_moment_muB": {"r²SCAN+rVV10": 2.0, "HSE06+rVV10": 2.0, "rev-vdW-DF2": 2.0, "RPBE": 2.0}, "highest_filled_and_lowest_empty_level_from_the_upper_vacuum_eV": {"r²SCAN+rVV10": [-4.79, -4.07], "HSE06+rVV10": [-5.25, -3.97]}}, "top_of_the_path": {"height_A": -2.34, "nearest_neighbours_A": {"Te": [2.35, 2.41, 2.43], "Mo": [2.96]}, "guest_hirshfeld_moment_muB": 2.66, "guest_bader_charge_e": 0.41, "largest_move_of_a_sheet_atom_A": 0.41, "cell_moment_muB": {"r²SCAN+rVV10": 2.0, "HSE06+rVV10": 2.0, "rev-vdW-DF2": 2.0, "RPBE": 2.0}, "highest_filled_and_lowest_empty_level_from_the_upper_vacuum_eV": {"r²SCAN+rVV10": [-4.78, -4.08], "HSE06+rVV10": [-5.2, -3.99]}, "energy_of_bending_the_sheet_alone_eV": 0.97}, "path": {"about": "From above to below, in r²SCAN+rVV10, without the finer mesh. Energies count from the landing from above, and the images' include the smearing's entropy.", "steps": [{"minimum_eV": 0.0, "height_A": 1.39, "nearest_neighbours_A": {"Mo": [2.52, 2.52, 2.57]}}, {"hop": "climbed", "top_eV": 0.44, "images_height_A": [1.39, 1.31, 1.13, 0.92, 0.55, 0.35], "images_eV": [0.0, 0.08, 0.15, 0.33, 0.44, 0.43], "images_cell_moment_muB": [4.0, 4.0, 2.0, 2.0, 2.0, 2.0]}, {"minimum_eV": 0.43, "height_A": 0.35, "nearest_neighbours_A": {"Mo": [2.33, 2.33, 2.51], "Te": [2.6, 2.61, 2.71]}}, {"hop": "climbed", "top_eV": 2.85, "images_height_A": [0.35, -0.12, -0.78, -1.51, -2.34, -2.75], "images_eV": [0.43, 0.68, 1.42, 2.14, 2.85, 2.72], "images_cell_moment_muB": [2.0, 2.0, 2.0, 2.0, 2.0, 2.0]}, {"minimum_eV": 2.72, "height_A": -2.75, "nearest_neighbours_A": {"Te": [2.43, 2.43, 2.45]}}], "crosses_this_far_from_the_axis_A": 2.0}, "structures": {"about": "Cartesian positions in Å, from r²SCAN+rVV10, of the guest and of 24 of the sheet's atoms about its way.", "cell": [[15.928, 3.065, 0.0], [-10.619, 12.261, 0.0], [0.0, 0.0, 18.0]], "empty": ["Mo -1.62 0.94 -0.09", "Te 0.00 0.00 -2.02", "Mo -3.53 4.06 0.01", "Te -1.71 2.95 1.76", "Te -1.78 3.03 -1.82", "Mo 3.49 -2.02 -0.03", "Mo 1.62 0.93 -0.09", "Te 3.41 0.00 1.76", "Te 3.51 0.03 -1.82", "Mo 0.00 4.03 -0.03", "Te 1.71 2.94 1.76", "Te 1.78 3.02 -1.81", "Te -5.26 -3.04 1.79", "Te -5.30 -3.06 -1.78", "Mo -1.76 -5.09 0.01", "Mo -3.49 -2.02 -0.03", "Te -1.70 -2.95 1.76", "Te -1.73 -3.06 -1.82", "Mo -5.28 1.03 0.02", "Te -3.40 0.01 1.76", "Te -3.51 0.03 -1.81", "Mo -0.01 -1.87 -0.09", "Te 1.69 -2.94 1.76", "Te 1.72 -3.06 -1.81"], "landing_from_above": ["Fe -0.15 -0.09 1.35", "Mo -1.82 1.12 -0.10", "Te -0.03 -0.02 -1.82", "Mo -3.49 4.11 -0.01", "Te -1.74 3.04 1.80", "Te -1.78 3.13 -1.89", "Mo 3.49 -2.03 -0.02", "Mo 1.73 1.00 -0.04", "Te 3.44 -0.03 1.80", "Te 3.52 0.00 -1.82", "Mo -0.02 4.04 -0.02", "Te 1.70 3.00 1.80", "Te 1.77 3.05 -1.82", "Te -5.28 -3.04 1.78", "Te -5.31 -3.06 -1.75", "Mo -1.79 -5.07 0.01", "Mo -3.49 -2.01 -0.01", "Te -1.70 -2.99 1.78", "Te -1.79 -3.09 -1.86", "Mo -5.29 0.99 0.01", "Te -3.44 0.02 1.79", "Te -3.56 0.00 -1.85", "Mo 0.06 -2.14 -0.11", "Te 1.76 -3.03 1.80", "Te 1.82 -3.11 -1.89"], "landing_from_below": ["Fe -1.84 -1.06 -2.89", "Mo -1.68 1.04 -0.22", "Te 0.15 0.09 -2.05", "Mo -3.52 4.07 0.01", "Te -1.71 2.92 1.74", "Te -1.78 3.12 -1.88", "Mo 3.52 -2.02 -0.03", "Mo 1.70 0.97 -0.09", "Te 3.43 0.00 1.78", "Te 3.58 0.03 -1.80", "Mo 0.00 4.05 -0.03", "Te 1.70 2.95 1.78", "Te 1.82 3.08 -1.79", "Te -5.23 -3.03 1.75", "Te -5.36 -3.09 -1.82", "Mo -1.77 -5.18 0.01", "Mo -3.53 -2.04 -0.13", "Te -1.70 -2.96 1.64", "Te -1.74 -3.27 -1.88", "Mo -5.36 1.07 0.02", "Te -3.41 0.01 1.64", "Te -3.70 0.13 -1.88", "Mo 0.06 -1.96 -0.22", "Te 1.68 -2.92 1.74", "Te 1.81 -3.10 -1.88"], "top_of_the_path": ["Fe -1.93 -1.05 -2.53", "Mo -1.71 1.08 -0.28", "Te 0.16 0.09 -2.03", "Mo -3.51 4.09 0.01", "Te -1.72 2.91 1.73", "Te -1.79 3.17 -1.92", "Mo 3.51 -2.02 -0.02", "Mo 1.72 0.98 -0.09", "Te 3.43 0.00 1.79", "Te 3.59 0.03 -1.80", "Mo 0.00 4.04 -0.02", "Te 1.69 2.94 1.80", "Te 1.82 3.08 -1.80", "Te -5.20 -3.01 1.70", "Te -5.34 -3.10 -1.84", "Mo -1.78 -5.19 0.02", "Mo -3.46 -2.05 -0.20", "Te -1.70 -2.97 1.63", "Te -1.67 -3.37 -1.94", "Mo -5.39 1.07 0.02", "Te -3.40 0.00 1.58", "Te -3.81 0.25 -1.98", "Mo 0.05 -2.01 -0.23", "Te 1.67 -2.92 1.75", "Te 1.83 -3.11 -1.88"]}, "run_times": ["relaxation with r²SCAN+rVV10 in our DFT code (3 atoms): 9 s on 8 vCPUs (AMD EPYC).", "starting structures, relaxed by the learned potential PET-MAD-S 1.6 (62 atoms): 33 s on 4 vCPUs (AMD EPYC).", "r²SCAN+rVV10 relaxations in our DFT code, with searches for lower electronic states, 22 runs (62 to 63 atoms): 121 to 2,953 s each on 16 vCPUs (AMD EPYC, AMD EPYC 9755, Intel Xeon).", "a search for resting places and paths, by the learned potential PET-MAD-S 1.6 (63 atoms): 536 s on 8 vCPUs (AMD EPYC).", "r²SCAN+rVV10 climbing elastic band in our DFT code, with a search for lower electronic states at its top, 2 runs (63 atoms): 2,437 to 5,930 s each on 16 vCPUs (Intel Xeon).", "single points in our DFT code, with searches for lower electronic states, by r²SCAN+rVV10, rev-vdW-DF2, RPBE, 5 runs (1 to 63 atoms): 396 to 3,317 s each on 16 vCPUs (AMD EPYC).", "HSE06+rVV10 single point in our DFT code, started from r²SCAN+rVV10's, with searches for lower electronic states, 3 runs (63 atoms): 99 to 173 s each on one H100.", "single points in our DFT code, with searches for lower electronic states, by r²SCAN+rVV10 (62 atoms): 1,554 s on 16 vCPUs (Intel Xeon).", "HSE06+rVV10 single point in our DFT code, started from r²SCAN+rVV10's, with searches for lower electronic states (1 atoms): 28 s on one H200.", "HSE06+rVV10 single point in our DFT code, started from r²SCAN+rVV10's, with searches for lower electronic states (62 atoms): 2,037 s on 16 vCPUs (AMD EPYC).", "r²SCAN+rVV10 relaxation of the solid metal in our DFT code (1 atoms): 9 s on 8 vCPUs (AMD EPYC)."]}